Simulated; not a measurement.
{"formula": "B6P", "space_group": "R-3m", "property": "self-trapping of a carrier as a small polaron", "of": {"carrier": "hole"}, "method": {"name": "r²SCAN supercell at one k-point, searched from several distortions in PBEsol, with the carrier's self-interaction avoided by taking its energy from an orbital of the distorted, neutral cell and its forces from a run with a twentieth of it, and corrected for the cell's size", "program": "VASP 6.6.1, with our DFT code for the permittivities, and pydefect 0.10.1 for the correction", "known_error": "In 34 cases in oxides and halides, of which only three were free holes, it agreed with measurement on whether a carrier traps itself."}, "notes": ["A starting distortion around a single atom was calculated for B and P.", "The remaining notes are on the crystal's structure and ground state.", "The gap in r²SCAN is typically 20 to 30% too narrow, by our tests."], "values": {"trapping_energy_eV": 0.0}, "structure": {"cell": {"a": 5.98, "c": 11.829}, "sites": [["B", "18h", 0.1046, 0.8954, 0.3826], ["B", "18h", 0.1555, 0.8445, 0.5284], ["P", "6c", 0, 0, 0.0949]], "relaxed_in": "r²SCAN", "starting_structure": "a calculated one from the Materials Project"}, "ground_state": {"method": "r²SCAN", "program": "our DFT code", "energy_above_hull_meV_per_atom": 0, "magnetic_order": "none"}, "notes_on_the_results": {"notes": ["The supercell has 112 atoms, and its images lie 10.5 Å apart. In that cell, at one mean-value k-point, away from Γ, VASP relaxed seven starting distortions with PBEsol, and then with r²SCAN the lowest that stayed localised and the likeliest that didn't. In r²SCAN, at that k-point, the undistorted cell's highest filled orbital is 98% on B, counting only what lies within spheres about the atoms. The hole's level is the energy of the highest filled orbital of the distorted, neutral cell.", "A localised hole is only metastable, and costs 0.11 eV more than a free one at the valence-band top. So the trapping energy is given as 0. Its level lies 0.12 eV above that edge, and the distortion costs 0.23 eV.", "11% of its orbital is on one B, with 33% in all on three more B, up to 5.2 Å away. The first B's 6 bonds to B, of 1.74 to 1.87 Å, change by between −0.04 and +0.10 Å.", "These energies already include pydefect's correction for the cell's small size, mostly for the ions' polarisation beyond it. It lowers the hole's energy by 0.02 eV and deepens its level by 0.03 eV, but those parts depend on the supercell, and only the totals belong to the crystal. The correction uses a high-frequency permittivity of 7.3, and a static permittivity of 7.5 to 7.7 by axis."]}, "run_times": {"this_property": ["Our DFT code, r²SCAN single point (14 atoms, 80 k-points): 5 s on 4 vCPUs (Intel Xeon 6975P-C).", "Our DFT code, r²SCAN DFPT Γ-point phonons, permittivity and Born charges with their ground state (14 atoms, 5×5×5 k-mesh, further k-points of its own for the field's response): 17 s on 16 vCPUs (AMD EPYC).", "pydefect, finite-size charge corrections, 8 runs: 3 to 5 s each on 4 vCPUs (AMD EPYC), summing to 31 s."]}}